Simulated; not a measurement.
{"formula": "K3Cr(O2)4", "space_group": "I-42m", "property": "effective masses", "method": {"name": "r²SCAN without spin–orbit coupling or phonons, as the bare bands' conductivity masses, averaged over each edge's carriers at 300 K", "program": "The DFT code and BoltzTraP2 26.3.1"}, "notes": ["A carrier's mass is the harmonic mean over directions.", "The distance to the next band is the least at one k-point, among the states within 0.1 eV of the edge.", "A density-of-states mass is that of one band with both spins which would hold as many carriers.", "The moments are held in their order, which a real crystal may have lost at 300 K. Another order, even of nearly the same energy, can halve or double a heavy mass.", "Coordinates of k are in the reciprocal axes of the conventional cell.", "The remaining notes are on the crystal's structure and ground state.", "r²SCAN can choose the wrong magnetic order, or give one to a crystal that really has none."], "caution": "Some of these results are doubtful; see the notes after them.", "structure": {"cell": {"a": 6.698, "c": 7.547}, "sites": [["K", "2a", 0, 0, 0], ["K", "4d", 0, 0.5, 0.25], ["Cr", "2b", 0, 0, 0.5], ["O", "8i", 0.1335, 0.1335, 0.3183], ["O", "8i", 0.2055, 0.2055, 0.485]], "relaxed_in": "r²SCAN", "starting_structure": "a measured one from the Crystallography Open Database"}, "values": {"electron_mass_mₑ": 13, "electron_masses_by_direction_mₑ": {"in the ab plane": 11, "along c": 20}, "electron_density_of_states_mass_mₑ": 6.6, "effective_density_of_conduction_states_at_300_K_per_cm3": 4.3e+20, "conduction_bottom_at": "zone-boundary point k = (0, 0, 1)", "distance_to_the_next_conduction_band_of_its_spin_eV": 0.0, "distance_to_the_conduction_bottom_of_the_other_spin_eV": 0.04, "hole_mass_mₑ": 5.7, "hole_masses_by_direction_mₑ": {"in the ab plane": 4.0, "along c": 38}, "hole_density_of_states_mass_mₑ": 7.6, "effective_density_of_valence_states_at_300_K_per_cm3": 5.3e+20, "valence_top_at": "zone-boundary point k = (0.5, 0.5, 0)", "distance_to_the_next_valence_band_of_its_spin_eV": 0.18, "distance_to_the_valence_top_of_the_other_spin_eV": 0.01}, "ground_state": {"method": "r²SCAN", "program": "dft", "energy_above_hull_meV_per_atom": 220, "magnetic_order": "ferromagnetic", "kind_of_order_is_decided_in_this_method": false}, "notes_on_the_results": {"notes": ["HSE06 puts the conduction bottom at zone-boundary point k = (0.5, 0.5, 0), so the electrons' masses may differ from these.", "The remaining notes are on the crystal's structure and ground state.", "The magnetic order is undecided, since the lowest states are too close to rank with confidence.", "The gap depends on the order: in r²SCAN and on the same k-points, another state, with opposed spins and no net moment, has a gap that is 0.07 eV wider.", "Without a U, the gap in r²SCAN of a compound with moments on an open d shell can be several times too narrow."], "on_the_method": {"known_error": "We have no test on magnets or on bands as narrow as its electrons' and holes', whose masses depend strongly on the functional, and whose real carriers often hop as small polarons."}}, "run_times": {"this_property": ["r²SCAN single point with band energies, 4 runs (12 atoms, 6×6×6 k-mesh, spin-polarised): from 9 s (bands at 40 k-points) to 37 s (bands at 320 k-points) on 16 vCPUs (AMD EPYC), summing to 91 s.", "BoltzTraP2, band interpolation and Boltzmann transport (12 atoms, 12 bands, 158 irreducible k-points): 9 s on 4 vCPUs (AMD EPYC).", "Together these used 25 vCPU-minutes."]}}